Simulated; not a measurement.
{"formula": "Ge4SiS6", "space_group": "Cc", "property": "surface energy and band edges", "of": {"face": "(1 0 0)", "terminations": ["S, with Ge at 0.28 Å beneath it as cut", "GeS, with S at 0.28 Å beneath it as cut"]}, "method": {"name": "r²SCAN+rVV10 on a slab, with HSE06 for the band edges that are marked so", "program": "dft", "known_error": "In our tests on ten faces, ionisation energies were on average 0.4 eV off in HSE06 and 0.8 in r²SCAN, and up to 1.1 and 1.7 too low (MgO), and seven faces' affinities 0.3 and 0.4 eV off on average, and up to 0.9 and 1.2; the surface energy is untested."}, "notes": ["Layers, chains or molecules can stay where the learned potential left them, with forces under the limit, so the outer atoms' moves are unsure.", "The cut breaks only long contacts, 2.5 Ge–S (3.14 Å) per nm², for the two new faces together.", "The slab's two sides differ, so its energy and stress are their means, and any pair of numbers is in the order of the terminations.", "The slab is bare and stoichiometric. A learned potential (PET-OMat) chose its cut and starting positions, from which r²SCAN+rVV10 relaxed it, with its middle held. A reconstruction may have been missed.", "The remaining notes are on the crystal's structure and ground state.", "The gap in r²SCAN+rVV10 is typically 20 to 30% too narrow, by our tests."], "values": {"mean_surface_energy_J_per_m2": 0.15, "ionisation_energy_eV": [5.7, 5.62], "electron_affinity_eV": [3.99, 3.9], "ionisation_energy_hse06_eV": [5.92, 5.86], "electron_affinity_hse06_eV": [3.74, 3.69], "mean_tensile_surface_stress_averaged_over_directions_N_per_m": 0.1, "outer_atoms_move_out_from_slab_middle_A": [{"S": 0.19}, {"Ge": -0.03, "S": 0.04}]}, "structure": {"cell": {"a": 13.762, "b": 6.585, "c": 12.298, "beta": 110.94}, "sites": [["Ge", "4a", 0, 0.0534, 0], ["Ge", "4a", 0.0424, 0.3742, 0.2851], ["Ge", "4a", 0.2261, 0.2797, 0.7194], ["Ge", "4a", 0.3701, 0.0943, 0.0613], ["Si", "4a", 0.3175, 0.2331, 0.2897], ["S", "4a", 0.0644, 0.2469, 0.4642], ["S", "4a", 0.2306, 0.2474, 0.11], ["S", "4a", 0.2505, 0.0004, 0.8622], ["S", "4a", 0.3068, 0.4968, 0.3863], ["S", "4a", 0.3717, 0.2288, 0.6609], ["S", "4a", 0.4812, 0.2301, 0.3225]], "relaxed_in": "r²SCAN+rVV10", "starting_structure": "a calculated one from the Alexandria database", "slab": {"atoms": 66, "thickness_A": 19.3, "surface_cell": {"a": 6.58, "b": 12.3, "gamma": 90.0}}}, "ground_state": {"method": "r²SCAN+rVV10", "program": "dft", "energy_above_hull_meV_per_atom": 123, "magnetic_order": "none"}, "run_times": {"this_property": ["The learned potential PET-OMat, first guess at the structure, which DFT may not use (22 atoms): 12 s on 4 vCPUs (Intel Xeon).", "The learned potential PET-OMat, screening and relaxations of candidate slabs, 5 runs (at most 128 atoms): from 53 s (1 face) to 5.8 min (14 faces) on 16 vCPUs, summing to 13 min.", "r²SCAN+rVV10 single point, 26 runs: from 9 s (22 atoms, 32 k-points) to 7.8 min (110 atoms, 36 k-points, cell with vacuum) on 16 vCPUs (AMD EPYC), summing to 47 min.", "r²SCAN+rVV10 single point (44 atoms, 2 k-points, cell with vacuum): 24 s on 4 vCPUs (AMD EPYC).", "r²SCAN+rVV10 relaxation in a fixed cell, 2 runs (6 k-points, cell with vacuum, 6 steps): 31 s (44 atoms) and 57 s (66 atoms) on 16 vCPUs (AMD EPYC).", "r²SCAN+rVV10 single point with band energies (66 atoms, 8 k-points, bands at 14 k-points, cell with vacuum): 91 s on 16 vCPUs (AMD EPYC).", "r²SCAN+rVV10 single point with band energies, 2 runs (22 atoms, bands at 1 k-point): 15 s (15 k-points) and 19 s (24 k-points) on 4 vCPUs (AMD EPYC).", "HSE06 single point with band energies (22 atoms, 24 k-points, bands at 3 k-points): 19 s on 32 vCPUs (AMD EPYC).", "HSE06 single point (44 atoms, 2 k-points, cell with vacuum): 30 s on 16 vCPUs (AMD EPYC).", "Together these used 17 vCPU-hours.", "These runs were for 7 cuts of its faces together."]}}